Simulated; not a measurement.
{"formula": "C24H24CuN6O8S2", "space_group": "P-1", "property": "effective masses", "method": {"name": "r²SCAN+rVV10 without spin–orbit coupling or phonons, as the bare bands' conductivity masses, averaged over each edge's carriers at 300 K", "program": "The DFT code and BoltzTraP2 26.3.1", "known_error": "We have no test on magnets or on bands as narrow as its electrons', whose masses depend strongly on the functional, and whose real carriers often hop as small polarons."}, "notes": ["A carrier's mass is the harmonic mean over directions.", "The distance to the next band is the least at one k-point, among the states within 0.1 eV of the edge.", "A density-of-states mass is that of one band with both spins which would hold as many carriers.", "The moments are held in their order, which a real crystal may have lost at 300 K. Another order, even of nearly the same energy, can halve or double a heavy mass.", "Values are capped at 50 mₑ. A heavier mass is only rough, and the interpolation's noise can make it far too light.", "Coordinates of k are in the reciprocal axes of the conventional cell.", "The remaining notes are on the crystal's structure and ground state.", "r²SCAN binds monovalent Cu in oxides too weakly against divalent Cu and the metal, by about 0.1 eV for each Cu atom in our test against measurement. So it makes Cu₂O unstable against CuO and Cu, though the real one is stable.", "Without a U, the gap in r²SCAN+rVV10 of a compound with moments on an open d shell can be several times too narrow.", "r²SCAN+rVV10 can choose the wrong magnetic order, or give one to a crystal that really has none."], "caution": "Some of these results are doubtful; see the notes after them.", "structure": {"cell": {"a": 5.799, "b": 6.892, "c": 15.115, "alpha": 100.84, "beta": 98.94, "gamma": 95.57}, "sites": [["N", "2i", 0.1565, 0.1606, 0.9196], ["N", "2i", 0.1622, 0.8079, 0.5548], ["N", "2i", 0.3588, 0.7727, 0.5342], ["H", "2i", -0.0142, 0.549, 0.4163], ["H", "2i", -0.0147, 0.4064, 0.2521], ["H", "2i", 0.083, 0.2902, 0.9224], ["H", "2i", 0.181, 0.0348, 0.3841], ["H", "2i", 0.1897, 0.8715, 0.2233], ["H", "2i", 0.2506, 0.7237, 0.0335], ["H", "2i", 0.3248, 0.194, 0.955], ["H", "2i", 0.2883, 0.7507, 0.9377], ["H", "2i", 0.2889, 0.3515, 0.7142], ["H", "2i", 0.2865, 0.2176, 0.5484], ["H", "2i", 0.5017, 0.9811, 0.8595], ["H", "2i", 0.5134, 0.8255, 0.6992], ["Cu", "1a", 0, 0, 0], ["C", "2i", 0.0307, 0.0266, 0.3303], ["C", "2i", 0.0363, 0.9369, 0.2409], ["C", "2i", 0.1422, 0.5709, 0.3868], ["C", "2i", 0.1427, 0.4917, 0.2958], ["C", "2i", 0.1577, 0.0688, 0.8272], ["C", "2i", 0.1697, 0.8918, 0.6473], ["C", "2i", 0.3471, 0.6806, 0.4421], ["C", "2i", 0.3476, 0.5237, 0.26], ["C", "2i", 0.3542, 0.9805, 0.8058], ["C", "2i", 0.3612, 0.8932, 0.7165], ["C", "2i", 0.446, 0.373, 0.685], ["C", "2i", 0.4454, 0.2975, 0.5931], ["O", "2i", 0.1894, 0.5575, 0.0944], ["O", "2i", 0.2244, 0.2267, 0.1225], ["O", "2i", 0.2674, 0.8274, 0.9968], ["O", "2i", 0.4208, 0.5458, 0.8746], ["S", "2i", 0.3375, 0.433, 0.1421]], "relaxed_in": "r²SCAN+rVV10", "starting_structure": "a measured one from the Crystallography Open Database"}, "values": {"electron_mass_mₑ": 14, "electron_masses_by_direction_mₑ": {"at 16° from [10−1]": 6.2, "at 34° from [101]": 24, "at 5° from the normal to the ac plane": "over 50"}, "electron_density_of_states_mass_mₑ": 7.6, "effective_density_of_conduction_states_at_300_K_per_cm3": 5.3e+20, "conduction_bottom_at": "zone-boundary point k = (0.5, 0, −0.5)", "distance_to_the_next_conduction_band_of_its_spin_eV": 0.84, "distance_to_the_conduction_bottom_of_the_other_spin_eV": 0.86, "hole_mass_mₑ": 1.4, "hole_masses_by_direction_mₑ": {"at 10° from [1−1−1]": 0.63, "at 21° from [1−10]": 3.5, "at 23° from [110]": 4.5}, "hole_density_of_states_mass_mₑ": 1.2, "effective_density_of_valence_states_at_300_K_per_cm3": 3.3e+19, "valence_top_at": "zone-boundary point k = (0, 0.5, −0.5)", "distance_to_the_next_valence_band_of_its_spin_eV": 0.3, "distance_to_the_valence_top_of_the_other_spin_eV": 0.14}, "ground_state": {"method": "r²SCAN+rVV10", "program": "dft", "energy_above_hull_meV_per_atom": 249, "magnetic_order": "ferromagnetic", "kind_of_order_is_decided_in_this_method": false}, "notes_on_the_results": {"notes": ["Electrons, whose edge lies at the zone-boundary point k = (0.5, 0, −0.5): 6.15 mₑ at 16° from [10−1], 23.6 at 34° from [101] and 150 at 5° from the normal to the ac plane, with a harmonic mean of 14.2. Their density-of-states mass, that of one band with both spins which would hold as many carriers as all their valleys do, is 7.60 mₑ. At the edge's own wavevector, the next band of its spin lies 0.92 eV higher. Among the states within 0.1 eV of the edge, that vertical distance falls to about 0.84 eV. The other spin's edge lies about 0.86 eV higher.", "HSE06 puts the conduction bottom at zone-boundary point k = (−0.5, 0.5, 0.5), so the electrons' masses may differ from these.", "The gap of these bands, 1.01 eV, is well under HSE06's, 2.38, but HSE06 can overstate the gaps of such compounds, so either may be the nearer.", "The remaining notes are on the crystal's structure and ground state.", "The magnetic order is undecided, since the lowest states are too close to rank with confidence.", "The gap depends on the order: in r²SCAN+rVV10 and on the same k-points, another state, with opposed spins and no net moment, has a gap that is 0.09 eV wider."]}, "run_times": {"this_property": ["r²SCAN+rVV10 single point with band energies, 6 runs (65 atoms, 84 k-points, spin-polarised): from 57 s (bands at 1 k-point) to 3.7 min (bands at 291 k-points) on 16 vCPUs (AMD EPYC), summing to 14 min.", "BoltzTraP2, band interpolation and Boltzmann transport (65 atoms, 7 bands, 577 irreducible k-points): 10 s on 4 vCPUs (AMD EPYC).", "Together these used 3.8 vCPU-hours."]}}